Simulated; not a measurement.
{"formula": "TiTa3O6", "space_group": "R-3", "property": "relaxed structure and formation energy", "method": {"name": "r²SCAN+U (U = 1.4 eV on Ti)", "program": "dft", "known_error": "On oxides and halides with a U in our tests, it missed measured formation enthalpies by 0.03 eV per atom and volumes by 1% on average. Its competing phases and elements may have used any of our builds. Put on one zero, their energies agreed within 0.13 meV per atom in nine of ten, but about one magnetic run in fifty ended in another state."}, "notes": ["A learned potential took the relaxation's first steps, and DFT finished it. No distortion of lower symmetry was looked for, except any that an order of spins or orbitals brings, so the crystal may be unstable against one.", "The values with spin–orbit coupling rest on a further run, with no atom moved. All the others leave it out.", "The hull is built from a list of measured and predicted phases of these elements, in the same method. Most of those were relaxed by a learned potential and then loosely by DFT, which in a few left the potential's cell as it was.", "The energies of the metals with a U, and of O₂, F₂ and Cl₂, each have a shift that is fitted to measured formation enthalpies.", "A label such as O1 counts that element's sites, in the structure's order.", "The formation energy is relative to Ti's fitted energy, bcc Ta and O₂'s fitted energy.", "Our list of phases has no other structure of this formula, so none was compared.", "In our tests on oxides, the gap in r²SCAN with a U missed measured ones by 0.5 eV on average, and was about as often too wide as too narrow."], "values": {"formation_energy_eV_per_atom": -2.837, "energy_above_hull_meV_per_atom": 10, "band_gap_eV": 0.74, "gap_is_direct": false, "least_direct_gap_eV": 0.85, "density_g_per_cm3": 8.75, "volume_Å3_per_atom": 13.03, "magnetic_order": "none", "formation_energy_with_spin_orbit_eV_per_atom": -2.832, "band_gap_with_spin_orbit_eV": 0.73, "least_direct_gap_with_spin_orbit_eV": 0.85, "dimensions_of_bonding": 3, "is_polar": false, "nearest_neighbours_Å": {"Ti–O": 1.87, "Ta–O": 2.04}, "neighbours": {"Ti": "6 O (3 at 1.87 and 3 at 2.12 Å) [TiO₆ octahedron, uneven bonds, angles 78 to 101°]", "Ta": "5 O at 2.04 to 2.21 Å and 4 Ta (2 at 2.76 and 2 at 2.82 Å) [TaO₅ square pyramid]", "O1": "3 Ta (1 at 2.09, 1 at 2.14 and 1 at 2.21 Å) and 1 Ti at 2.12 Å", "O2": "1 Ti at 1.87 Å and 2 Ta at 2.04 and 2.11 Å"}, "shortest_distances_of_other_pairs_Å": {"Ti–Ta": 3.17}, "lowest_mixture_of_other_formulas": [{"formula": "TiTaO4", "space_group": "I4_1md", "share_of_atoms": 0.6, "formation_energy_eV_per_atom": -3.238, "structure_is_from": "the Materials Project"}, {"formula": "Ta4O5", "space_group": "P4_2/nmc", "share_of_atoms": 0.36, "formation_energy_eV_per_atom": -2.51, "structure_is_by_analogy": true}, {"formula": "Ta", "space_group": "P-42_1m", "share_of_atoms": 0.04, "formation_energy_eV_per_atom": -0.01, "lies_below_the_elements_reference": true, "structure_is_from": "the Materials Project"}], "energy_above_that_mixture_meV_per_atom": 10}, "structure": {"cell": {"a": 7.911, "c": 14.429}, "sites": [["Ti", "6c", 0, 0, 0.2255], ["Ta", "18f", 0.0223, 0.2162, 0.4226], ["O", "18f", 0.0271, 0.2079, 0.6737], ["O", "18f", 0.0752, 0.2376, 0.1657]], "relaxed_in": "r²SCAN+U (U = 1.4 eV on Ti)", "before_relaxation": {"source": "a guess, made by putting other elements into another crystal's structure, and relaxing or resizing it with learned potentials", "space_group": "R-3", "cell": {"a": 7.922, "c": 14.411}, "sites": [["Ti", "6c", 0, 0, 0.2247], ["Ta", "18f", 0.0191, 0.2154, 0.4221], ["O", "18f", 0.0249, 0.2091, 0.6734], ["O", "18f", 0.0774, 0.2396, 0.1659]]}}, "notes_on_the_results": {"notes": ["Through its 6 O, Ti shares edges with 6 Ta, and corners with 3 Ta. Through its 5 O, Ta shares edges with 2 Ti and 1 Ta, and corners with 1 Ti and 6 Ta (Ta–O–Ta 83 to 162°).", "The relaxed crystal is itself among the listed phases, one built by analogy with a form of TiNb₃O₆.", "No lower state came from starting with parallel or opposed spins.", "Occupations of the d shells' natural orbitals, out of 1 for each spin, with U = 1.4 eV on Ti: Ti, 0.27 × 2, 0.19, 0.18 × 2 in both spins.", "The band gap is indirect, from a point near k = (0, 0, 0.75) to the zone-boundary point k = (0, 0.5, 1). The least direct gap lies at the zone-boundary point k = (0, 0, 1.5). Here k is in the reciprocal axes of the conventional cell."]}, "run_times": {"relaxation_and_ground_state": ["The learned potential PET-MAD, first guess at the structure, which DFT may not use (20 atoms): 12 s on 4 vCPUs (AMD EPYC).", "r²SCAN+U single point, 3 runs (20 atoms, 50 k-points): from 8 s (light settings) to 15 s (spin-polarised) on 4 vCPUs (AMD EPYC), summing to 34 s.", "r²SCAN+U single point, 3 runs (20 atoms): from 7 s (162 k-points) to 13 s (50 k-points, spin-polarised, light settings) on 16 vCPUs (AMD EPYC), summing to 30 s.", "r²SCAN+U relaxation (20 atoms, 80 k-points, 6 steps): 10 s on 16 vCPUs (AMD EPYC).", "r²SCAN+U single point with band energies, 2 runs (20 atoms, 162 k-points): 10 s (bands at 39 k-points) and 17 s (bands at 105 k-points) on 16 vCPUs (AMD EPYC).", "r²SCAN+U+SOC single point with band energies (20 atoms, 50 k-points, bands at 10 k-points): 46 s on 16 vCPUs (AMD EPYC).", "Together these used 33 vCPU-minutes."]}}